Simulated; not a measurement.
{"formula": "Sr2Cu2Zn15", "space_group": "R-3m", "property": "plasma frequency and Fermi velocity", "method": {"name": "r²SCAN", "program": "The DFT code and BoltzTraP2 26.3.1", "known_error": "In our tests on 28 metals, its plasma frequencies missed the measured ones by 13% in the median and were mostly too high, most of all in the magnets Fe and FeSn, at 1.7 and 2.6 times the measured."}, "notes": ["BoltzTraP2 interpolated the bands from 12546 irreducible k-points. The sums over the Fermi surface are at 300 K, without spin–orbit coupling. The plasma frequency is Drude's, unscreened. All electrons are taken to have one mean free path λ, which isn't calculated. Correlations that make electrons heavier are left out."], "structure": {"cell": {"a": 9.024, "c": 13.107}, "sites": [["Sr", "6c", 0, 0, 0.3399], ["Cu", "6c", 0, 0, 0.0979], ["Zn", "9d", 0.5, 0, 0.5], ["Zn", "18f", 0.2832, 0, 0], ["Zn", "18h", 0.1655, 0.8345, 0.1774]], "relaxed_in": "r²SCAN", "starting_structure": "a calculated one from the Alexandria database"}, "values": {"plasma_frequency_eV": 4.74, "rms_fermi_velocity_1e5_m_per_s": 6.48, "resistivity_times_mean_free_path_1e-16_ohm_m2": 15.5, "lowest_plasma_frequency_eV": 4.31, "highest_plasma_frequency_eV": 5.49, "resistivity_times_mean_free_path_along_best_axis_1e-16_ohm_m2": 11.9, "resistivity_times_mean_free_path_along_worst_axis_1e-16_ohm_m2": 18.2}, "ground_state": {"method": "r²SCAN", "program": "dft", "energy_above_hull_meV_per_atom": 55, "magnetic_order": "none"}, "notes_on_the_results": {"notes": ["The plasma frequency is 4.31 eV in the ab plane and 5.49 along c, with a root mean square of 4.74. On their own k-mesh, these sums have 0.33 states per eV and atom at the Fermi level.", "The resistivity times λ is 18.2 × 10⁻¹⁶ Ω m² in the ab plane and 11.9 along c, with a harmonic mean of 15.5."]}, "run_times": {"this_property": ["r²SCAN single point with band energies, 23 runs (19 atoms, 175 k-points): from 14 s (bands at 35 k-points) to 1.9 min (bands at 1,394 k-points) on 16 vCPUs (AMD EPYC), summing to 29 min.", "BoltzTraP2, band interpolation and Boltzmann transport, 5 runs (19 atoms, 8 bands): from 4 s (35 irreducible k-points) to 18 s (1,353 irreducible k-points) on 4 vCPUs (AMD EPYC), summing to 42 s.", "BoltzTraP2, band interpolation and Boltzmann transport, 2 runs (19 atoms, 8 bands): 78 s (3,984 irreducible k-points) and 12 min (12,546 irreducible k-points) on 32 vCPUs.", "Together these used 15 vCPU-hours."]}}